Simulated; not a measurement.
{"formula": "Ba2Zn4SnSi3", "space_group": "P4mm", "property": "Mössbauer parameters", "of": {"nucleus": "119Sn"}, "method": {"name": "r²SCAN", "program": "dft", "known_error": "In our tests its isomer shifts missed 27 measured ones by 0.12 mm/s on average, and its splittings were typically a quarter off, and too large for tin(II)."}, "notes": ["The parameters are for atoms at rest. Velocities are for the γ ray of 23.87 keV. The splitting has the sign of eQVzz, for the excited level's tabulated quadrupole moment Q of −132 mb (Stone, IAEA, INDC(NDS)-0833, 2021).", "The isomer shift is against CaSnO₃ or SnO₂, from the density at the nucleus by a straight line that is fitted to the measured shifts of 27 sites. How well it ranks similar crystals hasn't been tested.", "Spin–orbit coupling is left out, which can move the gradients at and beside Sn. In our tests it moved some heavy elements' by next to nothing, and Bi's in Bi₂Se₃ by over half."], "values": {"sites": {"Sn": {"isomer_shift_mm_per_s": 1.81, "quadrupole_splitting_mm_per_s": -0.96, "Vzz_1e21_V_per_m2": 11.6, "asymmetry": 0, "Vzz_axis": "along c (towards a neighbouring Si)"}}}, "structure": {"cell": {"a": 4.566, "c": 10.443}, "sites": [["Ba", "1a", 0, 0, 0], ["Ba", "1b", 0.5, 0.5, 0.4826], ["Zn", "2c", 0.5, 0, 0.2381], ["Zn", "2c", 0.5, 0, 0.7591], ["Sn", "1a", 0, 0, 0.6155], ["Si", "1a", 0, 0, 0.3572], ["Si", "1b", 0.5, 0.5, 0.1138], ["Si", "1b", 0.5, 0.5, 0.8813]], "relaxed_in": "r²SCAN", "starting_structure": "a calculated one, made by putting other elements into a structure from the Materials Project or the Crystallography Open Database and relaxing it with the learned potential PET-OMat"}, "ground_state": {"method": "r²SCAN", "program": "dft", "energy_above_hull_meV_per_atom": 22, "magnetic_order": "none"}, "notes_on_the_results": {"notes": ["By Löwdin's projections, Sn's valence shell holds 1.45 s and 3.40 p electrons, of which the p orbital along the axis of Vzz holds 0.97 electrons, and the two across it 1.22 each on average. These counts move charge from anions to cations, so they compare only between sites with like neighbours, and to about 0.03 electron. In our tests such counts followed large changes of a gradient, but not always those of about 10%. In a few test crystals an s electron was worth about +3.6 mm/s of shift, and a p electron −0.4."]}, "run_times": {"this_property": ["r²SCAN single point with electric field gradients, 2 runs (10 atoms): 13 s (864 k-points) and 23 s (1,800 k-points) on 16 vCPUs (AMD EPYC).", "r²SCAN single point (10 atoms, 384 k-points): 35 s on 4 vCPUs (AMD EPYC).", "Together these used 12 vCPU-minutes."]}}